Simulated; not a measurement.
{"formula": "Cs2S5", "space_group": "P2_12_12_1", "property": "electric field gradients and quadrupole couplings", "method": {"name": "r²SCAN+rVV10", "program": "dft", "known_error": "In our tests on 74 crystals, 83 quadrupole couplings of various elements lay typically 10% from the measured ones, and within 25% four times in five, though small ones can be far off."}, "notes": ["The gradients are for atoms at rest. Vzz is the tensor's principal value of largest size. A coupling is the size of eQVzz/h, for the isotope's tabulated quadrupole moment Q (Stone, IAEA, INDC(NDS)-0833, 2021). A site's number counts its element's sites in the structure's order.", "The remaining notes are on the crystal's structure and ground state.", "The gap in r²SCAN+rVV10 is typically 20 to 30% too narrow, by our tests."], "caution": "Some of these results are doubtful; see the notes after them.", "structure": {"cell": {"a": 6.741, "b": 7.165, "c": 18.106}, "sites": [["Cs", "4a", 0.075, 0.2375, 0.1611], ["Cs", "4a", 0.1058, 0.0762, 0.5184], ["S", "4a", 0.0473, 0.7315, 0.1556], ["S", "4a", 0.0664, 0.8968, 0.8094], ["S", "4a", 0.0705, 0.1236, 0.8817], ["S", "4a", 0.0893, 0.5738, 0.5243], ["S", "4a", 0.2564, 0.6892, 0.8493]], "relaxed_in": "r²SCAN+rVV10", "starting_structure": "a measured one from the Crystallography Open Database"}, "values": {"sites": {"Cs1": {"Vzz_1e21_V_per_m2": 4.55, "asymmetry": 0.9, "isotope": "133Cs", "quadrupole_coupling_size_MHz": 0.378, "highest_NQR_line_MHz": 0.074}, "Cs2": {"Vzz_1e21_V_per_m2": 4.17, "asymmetry": 0.46, "isotope": "133Cs", "quadrupole_coupling_size_MHz": 0.346, "highest_NQR_line_MHz": 0.072}, "S1": {"Vzz_1e21_V_per_m2": 28.3, "asymmetry": 0.22, "Vzz_axis": "towards a neighbouring S", "isotope": "33S", "quadrupole_coupling_size_MHz": 47.5, "highest_NQR_line_MHz": 23.9}, "S2": {"Vzz_1e21_V_per_m2": -25.5, "asymmetry": 0.57, "Vzz_axis": "at 87° to its shortest bond (to S)", "isotope": "33S", "quadrupole_coupling_size_MHz": 42.8, "highest_NQR_line_MHz": 22.5}, "S3": {"Vzz_1e21_V_per_m2": -24.7, "asymmetry": 0.66, "Vzz_axis": "at 90° to its shortest bond (to S)", "isotope": "33S", "quadrupole_coupling_size_MHz": 41.5, "highest_NQR_line_MHz": 22.2}, "S4": {"Vzz_1e21_V_per_m2": 27.7, "asymmetry": 0.2, "Vzz_axis": "towards a neighbouring S", "isotope": "33S", "quadrupole_coupling_size_MHz": 46.6, "highest_NQR_line_MHz": 23.4}, "S5": {"Vzz_1e21_V_per_m2": -24.3, "asymmetry": 0.68, "Vzz_axis": "at 90° to its shortest bond (to S)", "isotope": "33S", "quadrupole_coupling_size_MHz": 40.7, "highest_NQR_line_MHz": 21.9}}}, "ground_state": {"method": "r²SCAN+rVV10", "program": "dft", "energy_above_hull_meV_per_atom": 0, "magnetic_order": "none"}, "notes_on_the_results": {"notes": ["By Löwdin's projections, S1's p orbital along the axis of Vzz holds 1.00 electrons, and the two across it 1.72 each on average; S2's p orbital along the axis of Vzz holds 1.81 electrons, and the two across it 1.16 each on average; S4's p orbital along the axis of Vzz holds 1.01 electrons, and the two across it 1.73 each on average. These counts move charge from anions to cations, so they compare only between sites with like neighbours, and to about 0.03 electron. In our tests such counts followed large changes of a gradient, but not always those of about 10%.", "Where the asymmetry is near 1, Vzz's sign and axis say little.", "The remaining notes are on the crystal's structure and ground state.", "Learned potentials relaxed some other structures of this formula and put them higher, and DFT didn't calculate them, so one may still be lower."]}, "run_times": {"this_property": ["r²SCAN+rVV10 single point with electric field gradients (28 atoms, 50 k-points): 23 s on 16 vCPUs (AMD EPYC).", "r²SCAN+rVV10 single point (28 atoms, 50 k-points): 41 s on 16 vCPUs (AMD EPYC).", "Together these used 17 vCPU-minutes."]}}